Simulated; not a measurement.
{"formula": "SrBiPaO2", "space_group": "I4mm", "property": "electric field gradients and quadrupole couplings", "method": {"name": "r²SCAN", "program": "dft", "known_error": "In our tests on 74 crystals, 83 quadrupole couplings of various elements lay typically 10% from the measured ones, and within 25% four times in five, though small ones can be far off."}, "notes": ["The gradients are for atoms at rest. Vzz is the tensor's principal value of largest size. A coupling is the size of eQVzz/h, for the isotope's tabulated quadrupole moment Q (Stone, IAEA, INDC(NDS)-0833, 2021, and for Bi arXiv:2503.19488). The gradients are calculated with harder PAW data than usual, which can change the gradients at elements other than Bi by about a tenth.", "Spin–orbit coupling is left out, which can move the gradients at and beside Bi and Pa. In our tests it moved some heavy elements' by next to nothing, and Bi's in Bi₂Se₃ by over half.", "The remaining notes are on the crystal's structure and ground state.", "Few compounds of Pa have been made, so a missing competing phase is likelier than usual.", "Where empty 5f levels set the gap, that in r²SCAN can be far narrower than a hybrid functional's, and we haven't tested it against measurement.", "With spin–orbit coupling a gap in r²SCAN is usually too narrow, so it needn't be nearer the real one than the gap without."], "structure": {"cell": {"a": 3.977, "c": 13.321}, "sites": [["Sr", "2a", 0, 0, 0], ["Bi", "2a", 0, 0, 0.3365], ["Pa", "2a", 0, 0, 0.6889], ["O", "4b", 0, 0.5, 0.1152]], "relaxed_in": "r²SCAN", "starting_structure": "a calculated one from the Alexandria database"}, "values": {"sites": {"Sr": {"Vzz_1e21_V_per_m2": -1.85, "asymmetry": 0.0, "isotope": "87Sr", "quadrupole_coupling_size_MHz": 13.6, "highest_NQR_line_MHz": 2.27}, "Bi": {"Vzz_1e21_V_per_m2": -19.1, "asymmetry": 0.0, "Vzz_axis": "along c", "isotope": "209Bi", "quadrupole_coupling_size_MHz": 195, "highest_NQR_line_MHz": 32.5}, "Pa": {"Vzz_1e21_V_per_m2": null}, "O": {"Vzz_1e21_V_per_m2": -1.96, "asymmetry": 0.15, "isotope": "17O", "quadrupole_coupling_size_MHz": 1.21, "highest_NQR_line_MHz": 0.362}}}, "ground_state": {"method": "r²SCAN", "program": "dft", "energy_above_hull_meV_per_atom": 0, "magnetic_order": "none"}, "notes_on_the_results": {"notes": ["In 10²¹ V/m², Vzz comes out as +46.8 (asymmetry 0.00) at Pa. That isn't given as a value, since the f shell may be partly filled, and this calculation can't be relied on for which of its orbitals are filled.", "By Löwdin's projections, Bi's p orbital along the axis of Vzz holds 1.27 electrons, and the two across it 1.18 each on average. These counts move charge from anions to cations, so they compare only between sites with like neighbours, and to about 0.03 electron. In our tests an imbalance of under 0.2 electron followed the gradient poorly.", "The remaining notes are on the crystal's structure and ground state.", "Spin–orbit coupling takes the ground state's density of states at the Fermi level from 0.00 to 0.52 per eV per atom."]}, "run_times": {"this_property": ["r²SCAN single point with electric field gradients (5 atoms, 400 k-points, 800 eV cutoff): 46 s on 4 vCPUs (Intel Xeon).", "r²SCAN single point (5 atoms, 400 k-points): 22 s on 4 vCPUs (Intel Xeon).", "Together these used 4.5 vCPU-minutes."]}}